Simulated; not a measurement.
{"series": "A molecule breaks one of a surface atom's bonds (the etchant: HCl; the surface: β-Si₃N₄(0001) with 6.0 Cl and 6.0 NH per nm²; the site: 1; the bond: to *N (a back bond); the atom's end groups: Cl₂; the atom's bonds to the solid: 2; the earlier steps: 1 × HCl)", "what_changes": "the proton's relay", "about": "These values are gathered from the members' own records, and the series may have further members that aren't given here. A pair of members is compared in the methods that have both. The methods disagree on it if two put it in opposite orders, each by more than any stated margin, and it's otherwise too close to tell if one is within that margin. Signs are counted likewise. A percentage is null where the mean size is within the margin. Agreement between methods doesn't show that they're right.", "quantities": [{"quantity": "the saddle's energy from the gas, in eV"}, {"quantity": "the adsorption energy, in eV", "methods_and_checks": ["Plane-wave PAW DFT on slabs in VASP 6.6.1, with no zero-point terms. A learned potential proposed the structures, r²SCAN+rVV10 converged them, and any other method is a single point on those. Where 17 saddles from the same search were set against experiments, mostly for small molecules on silicon and metals, r²SCAN+rVV10's energy from the gas was off by 0.38 eV on average (70% of their mean size), and too low in 16. Against seven measured activation energies of eliminations from silanes, halodisilanes and germanes in the gas, r²SCAN+rVV10 with zero-point terms was off by 0.18 eV on average (8%), and missed our mark on the changes between like reactions (0.28 eV off, or about 100% of their mean size). On those molecules ωB97M-V (7%) and CCSD(T) (5%) met our marks. The highest step of one atom's removal didn't predict the measured activation energies of eight whole etches of Si and SiO₂, and missed our mark. Three of those, all by halogens or their atoms, had a stage for which no path to a stable product was found, and the other five were off by 0.8 eV on average (about 80%). These checks, and any counts of repeated searches, are from calculations in our DFT code, another code. The quickest 26 of 28 steps that were searched afresh in both codes had the same sort of outcome, though in one a search found only a part of the path. Their r²SCAN+rVV10 barriers and other energies differed by a mean 0.018 eV (under 2%), and by at most 0.05 eV but for two reaction energies (0.13 and 0.28 eV), whose searches probably found different products. The other 2 weren't compared. RPBE has no dispersion term, so can put a state that dispersion binds, as it does a large adsorbed molecule, far too high. The methods' agreement is therefore also counted without it. A value “on a cluster” is a hybrid's on the slab, corrected to the named method on a cluster that is cut from it, and so isn't independent of that hybrid's."], "members": [{"member": "H₂O", "note": "Its own record lists a doubt. Its path starts after some of the surface's atoms have changed their bonds, whose barrier wasn't calculated. In its product the site's dative bond has parted too.", "r²SCAN+rVV10": -0.76, "HSE06-D3(BJ)": -0.59, "rev-vdW-DF2": -0.62, "RPBE": 0.46, "ωB97M-V on a cluster": -0.58}, {"member": "none", "note": "Its own record lists a doubt. Its path starts after some of the surface's atoms have changed their bonds, whose barrier wasn't calculated. In its product the site's dative bond has parted too.", "r²SCAN+rVV10": -0.1, "HSE06-D3(BJ)": -0.12, "rev-vdW-DF2": -0.1, "RPBE": 0.04, "ωB97M-V on a cluster": -0.11}], "agreement": {"margin": 0.03, "all methods but RPBE and ωB97M-V on a cluster": {"on_each_member's_sign": {"agree": 2, "disagree": 0}, "on_each_pair's_order": {"agree": 1, "disagree": 0}}, "all methods": {"on_each_member's_sign": {"agree": 0, "disagree": 2}, "on_each_pair's_order": {"agree": 0, "disagree": 1}}, "HSE06-D3(BJ) against r²SCAN+rVV10": {"on_each_member's_sign": {"agree": 2, "disagree": 0}, "on_each_pair's_order": {"agree": 1, "disagree": 0}, "mean_difference": 0.075, "mean_absolute_difference_as_percent_of_the_mean_size": 22.1, "mean_absolute_difference_in_changes_between_members_as_percent_of_their_mean_size": 28.8}, "rev-vdW-DF2 against r²SCAN+rVV10": {"on_each_member's_sign": {"agree": 2, "disagree": 0}, "on_each_pair's_order": {"agree": 1, "disagree": 0}, "mean_difference": 0.07, "mean_absolute_difference_as_percent_of_the_mean_size": 16.3, "mean_absolute_difference_in_changes_between_members_as_percent_of_their_mean_size": 21.2}, "RPBE against r²SCAN+rVV10": {"on_each_member's_sign": {"agree": 0, "disagree": 2}, "on_each_pair's_order": {"agree": 0, "disagree": 1}, "mean_difference": 0.68, "mean_absolute_difference_as_percent_of_the_mean_size": 158.1, "mean_absolute_difference_in_changes_between_members_as_percent_of_their_mean_size": 163.6}, "ωB97M-V on a cluster against r²SCAN+rVV10": {"on_each_member's_sign": {"agree": 2, "disagree": 0}, "on_each_pair's_order": {"agree": 1, "disagree": 0}, "mean_difference": 0.085, "mean_absolute_difference_as_percent_of_the_mean_size": 22.1, "mean_absolute_difference_in_changes_between_members_as_percent_of_their_mean_size": 28.8}}}, {"quantity": "the reaction energy, in eV", "methods_and_checks": ["Plane-wave PAW DFT on slabs in VASP 6.6.1, with no zero-point terms. A learned potential proposed the structures, r²SCAN+rVV10 converged them, and any other method is a single point on those. Where 17 saddles from the same search were set against experiments, mostly for small molecules on silicon and metals, r²SCAN+rVV10's energy from the gas was off by 0.38 eV on average (70% of their mean size), and too low in 16. Against seven measured activation energies of eliminations from silanes, halodisilanes and germanes in the gas, r²SCAN+rVV10 with zero-point terms was off by 0.18 eV on average (8%), and missed our mark on the changes between like reactions (0.28 eV off, or about 100% of their mean size). On those molecules ωB97M-V (7%) and CCSD(T) (5%) met our marks. The highest step of one atom's removal didn't predict the measured activation energies of eight whole etches of Si and SiO₂, and missed our mark. Three of those, all by halogens or their atoms, had a stage for which no path to a stable product was found, and the other five were off by 0.8 eV on average (about 80%). These checks, and any counts of repeated searches, are from calculations in our DFT code, another code. The quickest 26 of 28 steps that were searched afresh in both codes had the same sort of outcome, though in one a search found only a part of the path. Their r²SCAN+rVV10 barriers and other energies differed by a mean 0.018 eV (under 2%), and by at most 0.05 eV but for two reaction energies (0.13 and 0.28 eV), whose searches probably found different products. The other 2 weren't compared. RPBE has no dispersion term, so can put a state that dispersion binds, as it does a large adsorbed molecule, far too high. The methods' agreement is therefore also counted without it. A value “on a cluster” is a hybrid's on the slab, corrected to the named method on a cluster that is cut from it, and so isn't independent of that hybrid's. A relay comes back unchanged, so it can't change this energy. Any differences here only show which forms of the surface and the product each case's search found."], "members": [{"member": "H₂O", "note": "Its own record lists a doubt. Its path starts after some of the surface's atoms have changed their bonds, whose barrier wasn't calculated. In its product the site's dative bond has parted too. The last earlier step costs about 1 eV or more in r²SCAN+rVV10, and the values here include the relief of any strain that it left.", "r²SCAN+rVV10": -1.41, "HSE06-D3(BJ)": -1.21, "rev-vdW-DF2": -1.28, "RPBE": -1.4, "ωB97M-V on a cluster": -1.23}, {"member": "none", "note": "Its own record lists a doubt. Its path starts after some of the surface's atoms have changed their bonds, whose barrier wasn't calculated. In its product the site's dative bond has parted too. The last earlier step costs about 1 eV or more in r²SCAN+rVV10, and the values here include the relief of any strain that it left.", "r²SCAN+rVV10": -1.41, "HSE06-D3(BJ)": -1.21, "rev-vdW-DF2": -1.28, "RPBE": -1.41, "ωB97M-V on a cluster": -1.23}], "agreement": {"margin": 0.03, "all methods but RPBE and ωB97M-V on a cluster": {"on_each_member's_sign": {"agree": 2, "disagree": 0}, "on_each_pair's_order": {"agree": 0, "disagree": 0, "too_close_to_tell": 1}}, "all methods": {"on_each_member's_sign": {"agree": 2, "disagree": 0}, "on_each_pair's_order": {"agree": 0, "disagree": 0, "too_close_to_tell": 1}}, "HSE06-D3(BJ) against r²SCAN+rVV10": {"on_each_member's_sign": {"agree": 2, "disagree": 0}, "on_each_pair's_order": {"agree": 0, "disagree": 0, "too_close_to_tell": 1}, "mean_difference": 0.2, "mean_absolute_difference_as_percent_of_the_mean_size": 14.2, "mean_absolute_difference_in_changes_between_members_as_percent_of_their_mean_size": null}, "rev-vdW-DF2 against r²SCAN+rVV10": {"on_each_member's_sign": {"agree": 2, "disagree": 0}, "on_each_pair's_order": {"agree": 0, "disagree": 0, "too_close_to_tell": 1}, "mean_difference": 0.13, "mean_absolute_difference_as_percent_of_the_mean_size": 9.2, "mean_absolute_difference_in_changes_between_members_as_percent_of_their_mean_size": null}, "RPBE against r²SCAN+rVV10": {"on_each_member's_sign": {"agree": 2, "disagree": 0}, "on_each_pair's_order": {"agree": 0, "disagree": 0, "too_close_to_tell": 1}, "mean_difference": 0.005, "mean_absolute_difference_as_percent_of_the_mean_size": 0.4, "mean_absolute_difference_in_changes_between_members_as_percent_of_their_mean_size": null}, "ωB97M-V on a cluster against r²SCAN+rVV10": {"on_each_member's_sign": {"agree": 2, "disagree": 0}, "on_each_pair's_order": {"agree": 0, "disagree": 0, "too_close_to_tell": 1}, "mean_difference": 0.18, "mean_absolute_difference_as_percent_of_the_mean_size": 12.8, "mean_absolute_difference_in_changes_between_members_as_percent_of_their_mean_size": null}}}]}